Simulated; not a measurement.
{"formula": "RhPSe", "space_group": "P2_13", "property": "point defect", "of": {"defect": "N on Se's site"}, "method": {"name": "r²SCAN supercell at one k-point, searched from several starting structures in PBEsol, corrected for its size, and set against HSE06's band edges", "program": "VASP 6.6.1, with our DFT code for the band edges and the permittivity, and pydefect 0.10.1 for the correction", "known_error": "Twenty-four acceptors' levels were 0.26 eV from measured ones on average, and mostly too deep; formation energies were 0.5 eV off for Schottky and Frenkel pairs, nearly all in halides, and a like calculation of neutral oxygen vacancies was 0.8 eV off."}, "notes": ["Charges from +1 to −1 were calculated, in a supercell of 48 atoms whose images lie 10.1 Å apart. There, at one mean-value k-point, away from Γ, VASP relaxed nine defect structures with PBEsol, and then, with r²SCAN, the best at each charge that the defect held. A relaxation stops, often at its first step in the second functional, once it is predicted to gain under 4 meV more in the first or 8 meV in the second, and that gain is counted. One that runs out of steps may have up to 50 meV left. The size correction (after Kumagai and Oba) uses a static permittivity of 20.", "N₂ is taken as no richer than at 1000 K and 1 bar, and all else is at 0 K.", "Only the nearest neighbours are listed, so longer bonds may be left out.", "The remaining notes are on the crystal's structure and ground state.", "A real form can lie above another if it is made at high pressure or temperature. DFT can also misrank two forms, as r²SCAN puts rutile above anatase, and hcp Co above bcc.", "The gap in r²SCAN is typically 20 to 30% too narrow, by our tests."], "caution": "Some of these results are doubtful; see the notes after them.", "structure": {"cell": {"a": 5.826}, "sites": [["Rh", "4a", 0.0138, 0.0138, 0.0138], ["P", "4a", 0.6135, 0.6135, 0.6135], ["Se", "4a", 0.3847, 0.3847, 0.3847]], "relaxed_in": "r²SCAN", "starting_structure": "a calculated one from the Materials Project"}, "values": {"host_band_gap_eV": 1.85, "stable_charges": null, "transition_levels": [{"charges": "0/-1", "above_valence_band_eV": null, "below_conduction_band_eV": null}], "formation_energy_with_fermi_level_at_valence_band_top_eV": {"0": null, "-1": 3.97}, "formation_energy_with_fermi_level_in_mid_gap_eV": 3.05, "growth_for_these_energies": {"favours_the_defect": "most", "chemical_potentials_from_elements_at_0_K_eV": {"N": -1.03, "Se": -0.63}, "in_equilibrium_with": ["N₂ gas at 1000 K and 1 bar", "solid RhP₂ from the Materials Project", "solid Rh₂P from the Materials Project"]}, "unpaired_electrons": {"0": 1, "-1": 0}}, "ground_state": {"method": "r²SCAN", "program": "our DFT code", "energy_above_hull_meV_per_atom": 20, "magnetic_order": "none"}, "notes_on_the_results": {"notes": ["Aligned by the mean electrostatic potential, HSE06's valence-band top lies 0.29 eV below r²SCAN's, and its conduction-band bottom 0.18 eV above r²SCAN's, whose gap is 1.38 eV with the supercell's settings. Unless it is said below, a deep level stays put while those edges move, so its depth changes by that edge's shift.", "At a charge of −1, it has 1 P at 1.71 Å and 3 Rh at 2.45 to 2.47 Å, where Se had 1 P at 2.31 Å and 3 Rh at 2.51 Å. At a charge of +1, it has 1 P at 1.63 Å and 2 Rh at 2.29 to 2.45 Å, where Se had 1 P at 2.31 Å and 3 Rh at 2.51 Å (of which 1 Rh is now 2.92 Å away), and lies 0.4 Å off the site.", "The following capture's numbers are only for information, and aren't settled, since the energy of one of its two charges isn't. At a charge of 0 the defect can capture an electron from the conduction-band bottom, which frees 1.65 eV. The atoms then move, by 1.3 amu^½ Å in mass-weighted distance, and give 0.14 eV to phonons, so the emission peaks at 1.50 eV. By the forces that set off that motion, the phonons' mean energy is 44 meV, and so the Huang–Rhys factor is 3.3. That makes the band 0.19 eV wide at half its height in the cold, and 0.22 eV at 300 K. The two states' parabolas cross 3.9 eV up, which is the classical barrier to capture without light. Any error in HSE06's gap passes into these energies. This capture is at the level (0/−1), 0.20 eV above the valence-band top and 1.65 eV below the conduction-band bottom. That isn't among the levels above, since the state at a charge of 0 misses being stable by 0.19 eV where it comes nearest. In that state, with one unpaired electron and 35% of the atoms' spin on one N, it has 1 P at 1.66 Å and 3 Rh at 2.37 to 2.69 Å, where Se had 1 P at 2.31 Å and 3 Rh at 2.51 Å, and lies 0.3 Å off the site.", "The charge 0 misses being stable by 0.19 eV. But its hole is taken to move with the valence-band top from r²SCAN to HSE06, which adds 0.29 eV, while those at +1 aren't, in much the same structure. So it may be stable, and its energy and levels aren't settled. Whether a charge more positive than 0 is stable isn't known, since that turns on an energy that this method can't give.", "These numbers aren't settled, and are only for information. The charges that came out stable are +1 and −1. With the Fermi level at the valence-band top, the formation energy came out at 3.18 eV at a charge of +1 and 3.77 eV at 0. Counted from the valence-band top, the runs put the level (+1/−1) at 0.40 eV.", "The remaining notes are on the crystal's structure and ground state.", "The crystal lies 20 meV per atom above another structure of this formula, one from Alexandria in space group Pca2_1."]}, "run_times": {"this_property": ["Our DFT code, r²SCAN single point (12 atoms, 54 k-points): 7 s on 4 vCPUs (AMD EPYC).", "Our DFT code, HSE06 single point with band energies (12 atoms, 5×5×5 k-mesh, bands at 3 k-points): 1.7 min on 16 vCPUs (AMD EPYC).", "Our DFT code, r²SCAN single point with band energies (12 atoms, 5×5×5 k-mesh, bands at 4 k-points): 11 s on 4 vCPUs (AMD EPYC).", "Our DFT code, r²SCAN DFPT Γ-point phonons, permittivity and Born charges with their ground state (12 atoms, 5×5×5 k-mesh, further k-points of its own for the field's response): 39 s on 16 vCPUs (AMD EPYC).", "pydefect, finite-size charge corrections, 10 runs: 1 to 4 s each on 4 vCPUs, summing to 21 s.", "Its runs, timed or not, include those on the perfect crystal, and any on an element, but not those behind its hull of competing phases."]}}